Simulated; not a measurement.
{"formula": "Al(SO4)F", "space_group": "C2/c", "property": "phonon spectrum", "method": {"name": "harmonic phonons by finite displacements in r²SCAN", "program": "The DFT code for the forces and phonopy 4.13 for the interpolation, with our own scripts for the force constants and sums", "known_error": "In our tests of r²SCAN on insulators without moments, the highest optical frequency at Γ, without any longitudinal shift, was typically 1.3% from the measured one (91 crystals) and the entropy at 298 K 1.2% (62), with nine in ten within about 6 and 4%, but one soft polar mode was 30% too low."}, "notes": ["The force constants are from frozen waves at 6 distinct wavevectors, on a superlattice that is at least 10 Å across.", "The LO–TO splitting is from Born charges and ε∞ found by perturbation theory with r²SCAN.", "The optical frequencies at Γ are without the shift of the longitudinal modes.", "The sums over the modes are given whether or not the crystal survives to each temperature, and leave out anharmonicity and thermal expansion.", "An instability between the calculated wavevectors could be missed, as could a weak one to a uniform strain.", "The Debye temperature is that of a Debye spectrum with the same mean frequency, and can lie far from the usual one, which rests on the sound waves.", "A negative frequency is an imaginary one.", "Wavevectors q are in the reciprocal axes of the conventional cell. After ≡ comes the shortest equivalent one.", "The remaining notes are on the crystal's structure and ground state.", "The gap in r²SCAN is typically 20 to 30% too narrow, by our tests."], "caution": "Some of these results are doubtful; see the notes after them.", "values": {"has_imaginary_modes": false, "highest_frequency_cm-1": 1305, "optical_frequencies_at_gamma_cm-1": [47, 140, 145, 161, 163, 277, 284, 291, 296, 296, 301, 304, 318, 324, 357, 375, 408, 442, 442, 453, 518, 541, 566, 597, 616, 626, 633, 636, 661, 674, 700, 1082, 1083, 1121, 1131, 1145, 1175, 1179, 1235], "highest_longitudinal_frequency_at_gamma_cm-1": 1305, "frequencies_at_zone_boundary_cm-1": {"q = (1/2, 1/2, 1/2)": [59, 99, 104, 151, 188, 190, 206, 214, 240, 242, 257, 286, 292, 301, 324, 328, 386, 386, 415, 424, 428, 442, 446, 455, 538, 557, 600, 617, 629, 640, 653, 657, 699, 705, 1077, 1078, 1125, 1150, 1161, 1170, 1216, 1280], "q = (1/2, 1/2, 0)": [91, 103, 103, 143, 172, 188, 208, 209, 232, 234, 262, 269, 304, 314, 316, 330, 334, 360, 380, 406, 430, 440, 508, 526, 562, 569, 590, 601, 633, 634, 644, 669, 672, 712, 1070, 1089, 1125, 1152, 1177, 1179, 1184, 1297], "q = (0, 0, 1/2)": [95, 95, 106, 106, 151, 151, 173, 173, 243, 243, 273, 273, 302, 302, 310, 310, 396, 396, 419, 419, 449, 449, 458, 458, 546, 546, 615, 615, 647, 647, 653, 653, 694, 694, 1083, 1083, 1124, 1124, 1169, 1169, 1254, 1254], "q = (1, 0, 0) ≡ (0, 1, 0)": [111, 140, 148, 177, 191, 201, 213, 230, 231, 244, 272, 287, 294, 300, 314, 329, 341, 347, 376, 418, 421, 428, 500, 548, 548, 553, 592, 618, 630, 641, 643, 654, 673, 698, 1068, 1077, 1120, 1142, 1188, 1207, 1215, 1266], "q = (1, 0, 1/2)": [141, 141, 165, 165, 193, 193, 224, 224, 252, 252, 265, 265, 298, 298, 318, 318, 375, 375, 415, 415, 439, 439, 450, 450, 552, 552, 622, 622, 630, 630, 643, 643, 690, 690, 1073, 1073, 1136, 1136, 1189, 1189, 1245, 1245]}, "dispersion_cm-1": {"(ζ, 0, 0)": {"ζ = 0": [0, 0, 0, 47, 140, 145, 162, 163, 277, 284, 293, 296, 296, 301, 306, 318, 324, 357, 390, 442, 442, 453, 518, 541, 547, 566, 597, 618, 626, 634, 636, 661, 674, 708, 1082, 1083, 1121, 1131, 1145, 1175, 1235, 1303], "ζ = 1/2*": [92, 117, 141, 157, 172, 180, 193, 196, 212, 243, 271, 273, 293, 302, 323, 327, 329, 392, 394, 432, 435, 436, 452, 537, 545, 574, 588, 607, 622, 635, 654, 667, 681, 702, 1072, 1083, 1136, 1145, 1164, 1186, 1211, 1283], "ζ = 1": [111, 140, 148, 177, 191, 201, 213, 230, 231, 244, 272, 287, 294, 300, 314, 329, 341, 347, 376, 418, 421, 428, 500, 548, 548, 553, 592, 618, 630, 641, 643, 654, 673, 698, 1068, 1077, 1120, 1142, 1188, 1207, 1215, 1266]}, "(0, ζ, 0)": {"ζ = 0": [0, 0, 0, 47, 140, 145, 161, 163, 277, 284, 291, 296, 296, 301, 304, 318, 324, 375, 398, 408, 442, 442, 504, 518, 541, 597, 616, 626, 627, 633, 636, 662, 674, 700, 1082, 1091, 1121, 1131, 1145, 1179, 1235, 1282], "ζ = 1/2*": [-28, 103, 113, 131, 162, 186, 191, 207, 242, 257, 287, 288, 298, 300, 314, 323, 333, 373, 397, 400, 431, 440, 494, 532, 545, 585, 599, 610, 631, 635, 647, 656, 671, 703, 1077, 1081, 1117, 1149, 1161, 1195, 1221, 1275], "ζ = 1": [111, 140, 148, 177, 191, 201, 213, 230, 231, 244, 272, 287, 294, 300, 314, 329, 341, 347, 376, 418, 421, 428, 500, 548, 548, 553, 592, 618, 630, 641, 643, 654, 673, 698, 1068, 1077, 1120, 1142, 1188, 1207, 1215, 1266]}, "(0, 0, ζ)": {"ζ = 0": [0, 0, 0, 47, 140, 145, 162, 163, 277, 287, 293, 296, 296, 301, 308, 318, 324, 357, 407, 442, 442, 453, 459, 518, 541, 566, 597, 617, 626, 636, 661, 674, 688, 709, 1082, 1083, 1121, 1131, 1162, 1175, 1235, 1268], "ζ = 1/4*": [54, 70, 71, 105, 132, 157, 161, 165, 257, 270, 276, 278, 303, 307, 311, 312, 362, 374, 404, 439, 443, 453, 458, 505, 527, 562, 614, 619, 622, 641, 654, 679, 683, 704, 1082, 1084, 1122, 1128, 1164, 1173, 1241, 1264], "ζ = 1/2": [95, 95, 106, 106, 151, 151, 173, 173, 243, 243, 273, 273, 302, 302, 310, 310, 396, 396, 419, 419, 449, 449, 458, 458, 546, 546, 615, 615, 647, 647, 653, 653, 694, 694, 1083, 1083, 1124, 1124, 1169, 1169, 1254, 1254]}}, "density_of_states": {"bin_width_cm-1": 100, "percent_of_modes": [3, 13, 14, 14, 11, 7, 16, 2, 0, 0, 5, 10, 5, 0]}, "mean_frequency_cm-1": 534, "mean_frequency_by_element_cm-1": {"Al": 424, "S": 720, "O": 555, "F": 374}, "debye_temperature_of_the_mean_frequency_K": 1025, "widest_gap_cm-1": 356, "branch_groups": [{"branches": 34, "range_cm-1": [0, 712], "kinetic_energy_percent": {"O": 55, "F": 18, "Al": 18, "S": 10}}, {"branches": 2, "range_cm-1": [1068, 1091], "kinetic_energy_percent": {"O": 96}}, {"branches": 6, "range_cm-1": [1117, 1305], "kinetic_energy_percent": {"O": 59, "S": 40}}], "zero_point_energy_meV_per_atom": 99.4, "vibrational_free_energy_meV_per_atom": {"50 K": 99, "100 K": 98, "200 K": 93, "298 K": 82, "600 K": 17, "1000 K": -119}, "vibrational_entropy_J_per_K_mol_atoms": {"50 K": 0.6, "100 K": 2.7, "200 K": 8.3, "298 K": 13.7, "600 K": 26.7, "1000 K": 38.1}, "isochoric_heat_capacity_J_per_K_mol_atoms": {"50 K": 1.5, "100 K": 5.1, "200 K": 11.4, "298 K": 15.5, "600 K": 21.1, "1000 K": 23.4}, "isochoric_specific_heat_at_298_K_J_per_g_K": 0.762, "mean_on_site_force_constant_N_per_m": {"Al": 333, "S": 1323, "O": 416, "F": 186}, "rms_displacement_along_one_axis_at_298_K_Å": null, "rms_displacement_along_one_axis_at_0_K_Å": null, "rms_displacement_by_axis_at_298_K_Å": null}, "structure": {"cell": {"a": 6.549, "b": 7.651, "c": 6.81, "beta": 116.28}, "sites": [["Al", "4a", 0, 0, 0], ["S", "4e", 0, 0.3356, 0.25], ["O", "8f", 0.0803, 0.2257, 0.1201], ["O", "8f", 0.187, 0.448, 0.3962], ["F", "4e", 0, 0.9234, 0.25]], "relaxed_in": "r²SCAN", "starting_structure": "a calculated one from the Open Quantum Materials Database"}, "ground_state": {"method": "r²SCAN", "program": "dft", "energy_above_hull_meV_per_atom": 0, "magnetic_order": "none"}, "notes_on_the_results": {"notes": ["No mode is imaginary at the wavevectors that were calculated. Between them the interpolation dips to 49i cm⁻¹ in a few modes, which is probably its own error. Calculated directly at q = (0, 2/5, 0), where it gave 46i, the lowest mode is 61 cm⁻¹.", "The zone's boundary is listed only where a wave doubles the cell. The softest mode there has 85% of its kinetic energy on O. O moves furthest.", "The displacements are unsettled and may be far off, and the sums at 50 to 200 K are less sure than the rest, since they rest on the longest waves, which the interpolation makes too soft.", "The dispersion's lines are in the reciprocal axes of the conventional cell, and run from Γ up to the wave that doubles the primitive cell. A point with * is interpolated, which is least sure for the lowest branches, and can make a real mode imaginary. At ζ = 0 the longitudinal modes have their shift for that direction. Here the interpolation may well make the lowest modes too soft.", "The remaining notes are on the crystal's structure and ground state.", "The crystal's relaxation began in space group P-1 with 14 atoms in the primitive cell, and ended within 0.03 Å of the higher symmetry of space group C2/c."]}, "run_times": {"this_property": ["r²SCAN single point, 28 runs (14 atoms): from 11 s to 19 s (both of those: 72 k-points) on 4 vCPUs (AMD EPYC), summing to 7.8 min.", "r²SCAN single point, 92 runs: from 7 s (28 atoms, 36 k-points) to 36 s (70 atoms, 20 k-points) on 16 vCPUs, summing to 17 min.", "r²SCAN DFPT permittivity and Born charges with their ground state (14 atoms, 72 k-points, further k-points of its own for the field's response): 14 s on 16 vCPUs (AMD EPYC).", "phonopy, phonon spectrum and thermal properties from given force constants (14 atoms): 13 s on 4 vCPUs (Intel Xeon).", "phonopy, phonon density of states from given force constants (14 atoms): 5 s on 4 vCPUs (Intel Xeon).", "phonopy, phonon dispersion from given force constants (14 atoms): 2 s on 4 vCPUs (Intel Xeon).", "Together these used 5.1 vCPU-hours."]}}